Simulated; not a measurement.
{"formula": "ErPdBi", "space_group": "F-43m", "property": "the elastic constants, and the bulk, shear and Young's moduli", "method": {"name": "small strains, starting from the crystal as relaxed in vdW-DF3-opt2", "program": "VASP 6.6.1", "run_in": "vdW-DF3-opt2", "as_run": ["VASP strained the relaxed crystal, in vdW-DF3-opt2."], "in_general": "The cell is strained slightly along each independent direction, its atoms are relaxed, and the elastic constants are read from the stresses, in the ground state's own method and magnetic order. The moduli are Hill's means for a dense polycrystal at 0 K. They say how a perfect crystal gives at first, and nothing of when it yields or breaks. Our DFT code, VASP or ABINIT gives the forces and stresses, and our own scripts fit the constants to them. Outside our DFT code they also relax the atoms, and they correct VASP's stress for its cutoff.", "caveats": ["Our PAW files hold the 4f electrons of Er in the core, as those of a trivalent ion, so its 4f moments and levels are left out unless a method treats that shell by name."]}, "notes": ["VASP strained the relaxed crystal, in vdW-DF3-opt2."], "values": {"bulk_modulus_in_GPa": 88, "shear_modulus_in_GPa": 40, "Young's_modulus_in_GPa": 103}, "structure": {"cell": {"a": 6.629}, "sites": [["Er", "4a", 0, 0, 0], ["Pd", "4c", 0.25, 0.25, 0.25], ["Bi", "4b", 0.5, 0.5, 0.5]], "relaxed_in": "vdW-DF3-opt2", "starting_structure": "a calculated one from the Materials Project"}, "notes_on_the_results": {"notes": ["Elastic constants in GPa (atoms relaxed under strains of about 2%): C₁₁ = 137, C₁₂ = 63.6, C₄₄ = 41.5.", "A polycrystal, by Hill's mean: bulk modulus 88.2 GPa, shear modulus 39.6 GPa, Young's modulus 103 GPa, Poisson's ratio 0.30."]}, "run_times": {"this_calculation": ["The learned potential PET-OMat, finite-difference Hessian to precondition DFT's relaxation, 2 runs (3 atoms): 11 s each on 4 vCPUs (AMD EPYC).", "VASP, vdW-DF3-opt2 relaxation in a fixed cell for the elastic constants, 2 runs (3 atoms, 16×16×16 k-mesh, 3 steps): 5.0 to 7.6 min each on 16 vCPUs.", "Together these used 3.4 vCPU-hours."]}}